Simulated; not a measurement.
{"formula": "Li2ZrF6", "space_group": "P-31m", "property": "relaxed structure and ground state", "method": {"name": "MS2", "program": "VASP 6.6.1", "in_general": "The crystal is relaxed with density functional theory in VASP, a plane-wave PAW code, using MS2, a meta-GGA functional, with spin. DFT starts from a learned potential's guess (PET-MAD or PET-OMat) where that lies near the starting structure, and from the starting structure too where the guess goes far. A few collinear magnetic orders are tried wherever a moment survives, and the relaxation keeps the starting symmetry unless such an order lowers it. All this is at 0 K, for perfectly ordered crystals, without zero-point energy, spin–orbit coupling, a Hubbard U or long-range dispersion forces. VASP gives the energies, forces and stresses, and our own optimiser moves the atoms and the cell, with the stress corrected for the finite cutoff. In our tests, runs on one structure settled in states up to 0.17 eV per atom apart, and volumes were up to 8% too small."}, "structure": {"cell": {"a": 4.954, "c": 4.641}, "sites": [["Li", "2c", "1/3", "2/3", 0], ["Zr", "1b", 0, 0, 0.5], ["F", "6k", 0.3301, 0, 0.2429]], "relaxed_in": "MS2", "starting_structure": "a measured one from the Crystallography Open Database", "before_relaxation": {"space_group": "P-31m", "cell": {"a": 4.973, "c": 4.658}, "sites": [["Li", "2c", "1/3", "2/3", 0], ["Zr", "1b", 0, 0, 0.5], ["F", "6k", 0.3276, 0, 0.245]]}}, "values": {"volume_Å3_per_atom": 10.96, "density_g_per_cm3": 3.69, "formation_energy_eV_per_atom": -3.411, "band_gap_eV": 7.19, "least_direct_gap_eV": 7.27, "magnetic_order": "none"}, "measured": ["Measured at an unlisted temperature: a = 4.973 Å and c = 4.658 Å (Brunton, Acta Crystallographica B 29, 2294, 1973; COD 2106851). The relaxed volume is 1.1% smaller. In the measured cell, the relaxed fractional coordinates put every atom within 0.02 Å of its measured place."], "notes_on_the_results": {"notes": ["Relaxed Li₂ZrF₆: space group P-31m, 9 atoms in the primitive cell, 10.96 Å³ per atom, 3.69 g/cm³", "Neighbours: Li has 6 F at 2.01 Å [LiF₆ octahedron]. Zr has 6 F at 2.02 Å [ZrF₆ octahedron]. F has 2 Li at 2.01 Å and 1 Zr at 2.02 Å. The shortest Li–Li distance is 2.86 Å and Li–Zr 3.68 Å.", "Formation energy: −3.411 eV per atom, from bcc Li (space group Im-3m), hcp Zr (space group P6_3/mmc) and F₂ molecules.", "Magnetism: no moments survive from a start with parallel spins.", "Band gap (MS2): 7.19 eV, indirect, from Γ to M. The least direct gap is 7.27 eV, at a point near k = (0.44, 0, 0). Here k is in the reciprocal axes of the conventional cell."]}, "run_times": {"this_calculation": ["VASP, MS2 single point, 2 runs (9 atoms): 93 s (252 k-points) and 18 min (4×4×4 k-mesh, spin-polarised, light settings) on 4 vCPUs.", "The learned potential PET-OMat, finite-difference Hessian to precondition DFT's relaxation (9 atoms): 9 s on 4 vCPUs (AMD EPYC).", "VASP, MS2 relaxation (9 atoms, 4×4×4 k-mesh, 3 steps): 2.4 min on 4 vCPUs (AMD EPYC).", "VASP, MS2 single point with band energies (9 atoms, 5×5×5 k-mesh, bands at 173 k-points): 6.2 min on 4 vCPUs (Intel Xeon).", "Together these used 1.9 vCPU-hours."]}}